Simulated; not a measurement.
{"formula": "Ni2MnIrO8", "space_group": "Cmmm", "property": "magnetic ordering temperature, exchange couplings and magnons", "method": {"name": "r²SCAN linear response, with a classical Monte Carlo", "program": "The DFT code and UppASD 6.0.2"}, "notes": ["The spins are turned slightly, with all the electrons free to relax, and the energy is mapped on E = −Σ J e·e over pairs of unit vectors, so a positive J favours parallel spins.", "In a ferrimagnet the Curie–Weiss temperature describes only the susceptibility far above the transition, and says little about the transition itself.", "The response leaves out the U with which the crystal was relaxed.", "The Curie–Weiss temperature is much rougher than an ordering temperature, and can have the wrong sign where couplings compete.", "A coupling's neighbours are the number of such pairs that an atom of its first site has, on average.", "An element's sites are numbered as they come in the structure.", "The values leave out spin–orbit coupling.", "The remaining notes are on the crystal's structure and ground state.", "r²SCAN+U can choose the wrong magnetic order, or give one to a crystal that really has none."], "caution": "Some of these results are doubtful; see the notes after them.", "values": {"curie_temperature_K": 295, "mean_field_temperature_K": 461, "curie_weiss_temperature_K": -73, "model_keeps_the_order": true, "magnon_bandwidth_meV": 231, "spin_wave_stiffness_meV_Å2": 891, "exchange_stiffness_pJ_per_m": 4.1, "mean_spins_with_what_they_induce_μB": {"Ni": 1.74, "Mn": 2.1}, "chief_couplings": [{"pair": "Ni–Ni", "distance_Å": 2.91, "neighbours": 1, "spins": "parallel", "J_meV": 34.1}, {"pair": "Ni–Ni", "distance_Å": 3.04, "neighbours": 1, "spins": "parallel", "J_meV": 29.6}, {"pair": "Ni–Ni", "distance_Å": 4.49, "neighbours": 4, "spins": "parallel", "J_meV": 3.5}, {"pair": "Ni–Ni", "distance_Å": 5.42, "neighbours": 4, "spins": "parallel", "J_meV": 2.2}, {"pair": "Ni–Ni", "distance_Å": 6.93, "neighbours": 2, "spins": "parallel", "J_meV": -4.9}, {"pair": "Ni–Mn", "distance_Å": 3.44, "neighbours": 2, "spins": "opposed", "J_meV": -22.8}, {"pair": "Ni–Mn", "distance_Å": 3.54, "neighbours": 2, "spins": "opposed", "J_meV": -1.8}]}, "structure": {"cell": {"a": 6.232, "b": 6.453, "c": 5.949}, "sites": [["Ni", "4k", 0, 0, 0.2443], ["Mn", "2b", 0.5, 0, 0], ["Ir", "2c", 0.5, 0, 0.5], ["O", "4g", 0.2068, 0, 0], ["O", "4h", 0.2052, 0, 0.5], ["O", "8n", 0, 0.3114, 0.2464]], "relaxed_in": "r²SCAN+U (U = 2.4 eV on Ni and 1.7 eV on Mn)", "starting_structure": "a calculated one from the Alexandria database"}, "ground_state": {"method": "r²SCAN+U", "program": "dft", "energy_above_hull_meV_per_atom": 98, "magnetic_order": "ferrimagnetic"}, "notes_on_the_results": {"notes": ["An oxide or a halide without a gap is often a false metal, whose couplings can be far from the real crystal's.", "In this calculation it is a metal. The moments on Ir (0.11 μB) and O1 (0.27 μB) count as induced, and not as spins. Induced moments are by Hirshfeld's partitioning.", "All of one atom's couplings add up to: Ni +125, Mn +106 meV. In such a sum each counts as positive where it favours this order. The model fades them out between 12 and 24 Å, and each sum is of the faded ones, though the chief couplings are given whole. In the model, parallel spins lie 64 meV per spin above this order, with the structure held.", "In the model this order is stable against every small turn, so no spiral, canting or other order lies lower.", "The magnons are from linear spin-wave theory without anisotropy. Their stiffness is the geometric mean of three principal values that run from 660 to 1100 meV Å². The higher magnons would be broadened by the electrons' spin flips.", "The response is on a k-mesh of 864 points, with a smearing of 0.1 eV.", "A metal's distant couplings converge slowly. In our test on 142 metals of up to 16 atoms, by the force theorem, a k-mesh 1.5 times as fine, with the couplings faded out by 36 Å, changed the mean-field temperature by a median 1%. It changed those stiffnesses and magnon speeds that we would give as values by a median 3%, and one in ten by over 14%, and it reversed the order's stability against small turns in 9 of the metals.", "The remaining notes are on the crystal's structure and ground state.", "Against the structure on which the magnetic orders were first compared, the lowest one's relaxation shifts atoms by up to 0.06 Å.", "The crystal comes out as a metal with its U, which suits insulators: a U favours moments, and an order of charges or orbitals that would open a gap can be missed."]}, "run_times": {"this_property": ["r²SCAN single point (12 atoms, 144 k-points, spin-polarised, light settings): 21 s on 4 vCPUs (AMD EPYC).", "r²SCAN single point with exchange couplings (12 atoms, 864 k-points, spin-polarised): 7.1 min on 8 vCPUs (Intel Xeon).", "UppASD, classical Heisenberg Monte Carlo temperature scan with the model's ground state and spin waves (3 spins and 2,206 couplings per cell, supercells of some thousands of spins): 11 min on 4 vCPUs (AMD EPYC).", "Together these used 1.7 vCPU-hours."]}}